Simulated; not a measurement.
{"material": "amorphous Sn₆₂Ge₁₆In₁₁Zn₁₁ oxide", "family": "amorphous oxide semiconductors", "design": {"base": "Sn", "second": "In", "second_percent": 11, "third": "Zn", "third_percent": 11, "fourth": "Ge", "fourth_percent": 16}, "nominal_atomic_percent": {"Ge": 5.64, "In": 3.88, "O": 64.73, "Sn": 21.87, "Zn": 3.88}, "method": "The learned potential PET-MAD-S 1.6 cooled 6 melts of about 101 atoms (starting temperature 3000 to 3400 K) at 66 to 75 K/ps, with its pressure corrected to DFT's, to 45% of their starting temperature, and then to 300 K in a few ps. r²SCAN+rVV10 then relaxed each glass's atoms and volume at 0 K. Springs kept the hot anions from pairing. So fast a quench leaves more disorder than a real glass has, and the composition may really crystallise or unmix. VASP then calculated the cells in r²SCAN+rVV10 at one k-point, without spin. A cell counts as relaxed if no force is over 0.15 eV/Å. A learned potential proposes how the ions follow a strain or a field, and directions in which it slides are pinned. That can leave one cell's modulus a fifth too high. The moduli are Voigt's averages, an upper bound. Neighbours are counted within 1.32 times the cation's usual distance to its three nearest anions, and their means are over the cations. The mean bond length averages each kind of bond's median. The formation energy is from the elements' crystals and molecules, whose runs had their own cutoff and k-meshes, with no correction. The electrons' responses are plain r²SCAN's. ε∞ is from our DFT code, by perturbation theory on a 3×3×3 mesh, with the cells as VASP had relaxed them. The ions' part of κ is VASP's, with Born charges from a finite field at one k-point. The spectrum is VASP's, of independent electrons on a 3×3×3 mesh, with the empty bands raised by HSE06's shift. Tauc's line is fitted where α is 30,000 to 200,000 per cm, and no gap is given where it ends well below the cells' lowest transitions. The index is at 633 nm, from our DFT code's ε∞, with that spectrum's dispersion.", "check_against_measurements": {"summary": "Against measurements on dense films and bulk glasses of oxides and oxynitrides, this method's mean error, and its root-mean-square error in a change, were: density 1% low and 5% (45 cases); Young's modulus 18% low and 21% (29 cases); index 1% high and 3% (34 cases); dielectric constant κ 3% low and 37% (76 cases); Tauc gap 13% low and 23% (31 cases, and 1 with no value). Over amorphous materials of all sorts, they were 1% high and 2% for 50 bond lengths, and 1% high and 13% for 53 coordination numbers. No formation energy or thermal conductivity was compared. Those cases had ε∞ from VASP's finite field at one k-point, so the index and κ with our DFT code's ε∞ haven't been compared with measurements.", "properties": {"density": {"bar": "met", "least_change_taken_as_resolved": "12%"}, "Young's modulus": {"bar": "missed, with an error in a change of 21% (23% among films), against a bar of 11% and 64% for predicting no change", "least_change_taken_as_resolved": "26%"}, "refractive index": {"bar": "missed, with an error in a change of 4.1% among films, against a bar of 3.5% and 19% for predicting no change", "least_change_taken_as_resolved": "7%"}, "dielectric constant κ": {"bar": "missed, with an error in a change of 37% (45% among films), against a bar of 15% and 90% for predicting no change", "least_change_taken_as_resolved": "57%"}, "mean bond length": {"bar": "missed, with an error in a change of 2.7% among films, against a bar of 2% and 22% for predicting no change", "least_change_taken_as_resolved": "4%"}, "mean coordination number": {"bar": "missed, with an error in a change of 13% (15% among films), against a bar of 10% and 69% for predicting no change", "least_change_taken_as_resolved": "17%"}}}, "density_g_per_cm3": {"mean": 6.175, "standard_error": 0.075, "cells": 6}, "youngs_modulus_gpa": {"mean": 114.544, "standard_error": 5.032, "cells": 6}, "refractive_index": {"mean": 2.083, "standard_error": 0.014, "cells": 4}, "static_dielectric_constant": {"mean": 13.945, "standard_error": 0.488, "cells": 4}, "mean_coordination": {"mean": 5.488, "standard_error": 0.061, "cells": 6}, "mean_bond_length_angstrom": {"mean": 2.035, "standard_error": 0.003, "cells": 6}, "formation_energy_ev_per_atom": {"mean": -1.734, "standard_error": 0.005, "cells": 6}, "reuss_lower_bound_on_youngs_modulus_gpa": 105.686, "neighbours": {"Ge": {"O": {"number": 4.5, "median_distance_angstrom": 1.79}}, "In": {"O": {"number": 6.042, "median_distance_angstrom": 2.178}}, "O": {"Ge": {"number": 0.391, "median_distance_angstrom": 1.79}, "In": {"number": 0.371, "median_distance_angstrom": 2.178}, "Sn": {"number": 1.959, "median_distance_angstrom": 2.06}, "Zn": {"number": 0.269, "median_distance_angstrom": 2.012}}, "Sn": {"O": {"number": 5.803, "median_distance_angstrom": 2.06}}, "Zn": {"O": {"number": 4.565, "median_distance_angstrom": 2.012}}}, "notes_on_the_results": {"remarks": ["HSE06's highest filled and lowest empty levels at Γ, which may be a defect's, lie 2.34, 2.54, 2.27, 2.43 eV apart in the cells. It puts the six levels on each side of the gap 1.16 eV further apart, on average, than r²SCAN does.", "No Tauc gap is given, since the fitted line ends below the cells' lowest transitions.", "The cells' own indices are 2.098, 2.099, 2.039, 2.096, and those cells' mean density is 6.223 g/cm³."]}, "run_times": ["r²SCAN response to a field in our DFT code, 4 runs (99 to 102 atoms): 27 to 35 s each on one H100."]}